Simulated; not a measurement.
{"formula": "BaCr(PO4)2", "space_group": "C2/m", "property": "relaxed structure and formation energy", "method": {"name": "r²SCAN", "program": "dft", "known_error": "On oxides and halides in our tests, it missed measured formation enthalpies by 0.07 eV per atom and volumes by 1% on average. Its competing phases and elements may have used any of our builds. Put on one zero, their energies agreed within 0.13 meV per atom in nine of ten, but about one magnetic run in fifty ended in another state."}, "notes": ["A learned potential took the relaxation's first steps, and DFT finished it. No distortion of lower symmetry was looked for, except any that an order of spins or orbitals brings, so the crystal may be unstable against one.", "The hull is built from a list of measured and predicted phases of these elements, in the same method. Most of those were relaxed by a learned potential and then loosely by DFT, which in a few left the potential's cell as it was.", "In our tests the cohesive energies of 22 transition metals missed by 0.4 eV per atom on average, and a compound carries its elements' errors in proportion.", "A label such as O1 counts that element's sites, in the structure's order.", "Our list of phases has no other structure of this formula, so none was compared.", "Its gap is called direct or indirect in the zone of the magnetic cell, which is twice as large as the crystal's primitive cell and folds its bands.", "r²SCAN can choose the wrong magnetic order, or give one to a crystal that really has none."], "caution": "Some of these results are doubtful; see the notes after them.", "structure": {"cell": {"a": 7.972, "b": 5.168, "c": 7.735, "beta": 95.6}, "sites": [["Ba", "2a", 0, 0, 0], ["Cr", "2c", 0, 0, 0.5], ["P", "4i", 0.3726, 0, 0.7007], ["O", "4i", 0.2296, 0, 0.5506], ["O", "4i", 0.3167, 0, 0.8822], ["O", "8j", 0.0195, 0.2556, 0.3206]], "relaxed_in": "r²SCAN", "before_relaxation": {"source": "a calculated one, made by putting other elements into a structure from the Materials Project or the Crystallography Open Database and relaxing it with the learned potential PET-OMat", "space_group": "C2/m", "cell": {"a": 8.19, "b": 5.22, "c": 7.844, "beta": 94.21}, "sites": [["Ba", "2a", 0, 0, 0], ["Cr", "2c", 0, 0, 0.5], ["P", "4i", 0.3663, 0, 0.7019], ["O", "4i", 0.2261, 0, 0.5575], ["O", "4i", 0.3129, 0, 0.8843], ["O", "8j", 0.0272, 0.256, 0.3206]]}}, "values": {"formation_energy_eV_per_atom": -2.629, "energy_above_hull_meV_per_atom": 0, "cohesive_energy_eV_per_atom": 5.55, "band_gap_eV": 0.48, "gap_is_direct": false, "least_direct_gap_eV": 0.55, "density_g_per_cm3": 3.97, "volume_Å3_per_atom": 13.22, "magnetic_order": "antiferromagnetic", "kind_of_order_is_decided_in_this_method": false, "net_moment_μB_per_formula_unit": 0.0, "dimensions_of_bonding": 3, "is_polar": false, "nearest_neighbours_Å": {"P–O": 1.51, "Cr–O": 1.83, "Ba–O": 2.77}, "neighbours": {"Ba": "10 O (2 at 2.77, 4 at 2.80 and 4 at 3.06 Å)", "Cr": "6 O (2 at 1.83 and 4 at 1.93 Å) [CrO₆ octahedron, angles 86 to 94°]", "P": "4 O (1 at 1.51 and 3 at 1.55 Å)", "O1": "1 P at 1.55 Å and 1 Cr at 1.83 Å (P–O–Cr 144°)", "O2": "1 P at 1.51 Å and 3 Ba (1 at 2.77 and 2 at 3.06 Å)", "O3": "1 P at 1.55 Å, 1 Cr at 1.93 Å (P–O–Cr 136°) and 1 Ba at 2.80 Å"}, "shortest_distances_of_other_pairs_Å": {"Ba–Cr": 3.87}, "lowest_mixture_of_other_formulas": [{"formula": "BaCr2(P2O7)2", "space_group": "P-1", "share_of_atoms": 0.583, "formation_energy_eV_per_atom": -2.596, "structure_is_from": "the Materials Project"}, {"formula": "BaP2O6", "space_group": "P2_1/c", "share_of_atoms": 0.25, "formation_energy_eV_per_atom": -2.737, "structure_is_from": "the Materials Project"}, {"formula": "BaCrO4", "space_group": "Pnma", "share_of_atoms": 0.167, "formation_energy_eV_per_atom": -2.583, "structure_is_from": "the Materials Project"}], "energy_above_that_mixture_meV_per_atom": 0}, "notes_on_the_results": {"notes": ["In r²SCAN+U the crystal comes out ferromagnetic instead.", "Through its 10 O, Ba shares edges with 6 Ba, 2 Cr and 4 P, and corners with 2 P. Through its 6 O, Cr shares edges with 2 Ba, and corners with 6 P. Through its 4 O, P shares edges with 2 Ba, and corners with 1 Ba and 3 Cr.", "The formation energy is relative to bcc Ba, antiferromagnetic bcc Cr, black P (measured enthalpies usually start from red P or else from white P, which lies higher) and O₂ molecules.", "The relaxed crystal is itself among the listed phases, one from OQMD.", "The magnetic order is undecided, since the lowest states are too close to rank with confidence.", "The gap depends on the order: in r²SCAN and on the same k-points, another state, with a net moment of 2.0 μB per formula unit, has no gap.", "In its magnetic order, a distortion strains the crystal by up to 0.2% and shifts atoms by up to 0.01 Å, which is averaged out in the structure that is given.", "Without a U, the gap in r²SCAN of a compound with moments on an open d shell can be several times too narrow."]}, "run_times": {"relaxation_and_ground_state": ["r²SCAN single point, 2 runs (12 atoms): 9 s (64 k-points, spin-polarised) and 17 s (196 k-points, light settings) on 4 vCPUs.", "r²SCAN single point, 21 runs (spin-polarised): from 5 s (12 atoms, 196 k-points, light settings) to 74 s (48 atoms, 64 k-points, light settings) on 16 vCPUs, summing to 7.3 min.", "r²SCAN relaxation, 2 runs (spin-polarised): 22 s (12 atoms, 256 k-points, 9 steps) and 31 s (24 atoms, 72 k-points, 7 steps) on 16 vCPUs (AMD EPYC).", "r²SCAN single point with band energies, 2 runs (24 atoms, 360 k-points, spin-polarised): 2.6 min (bands at 52 k-points) and 2.8 min (bands at 233 k-points) on 16 vCPUs (Intel Xeon).", "Together these used 3.7 vCPU-hours."]}}